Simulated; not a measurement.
{"formula": "InRhBr6", "space_group": "C2", "property": "electric field gradients and quadrupole couplings", "method": {"name": "r²SCAN+rVV10", "program": "dft", "known_error": "In our tests on 74 crystals, 83 quadrupole couplings of various elements lay typically 10% from the measured ones, and within 25% four times in five, though small ones can be far off."}, "notes": ["The gradients are for atoms at rest. Vzz is the tensor's principal value of largest size. A coupling is the size of eQVzz/h, for the isotope's tabulated quadrupole moment Q (Stone, IAEA, INDC(NDS)-0833, 2021). A site's number counts its element's sites in the structure's order.", "Spin–orbit coupling is left out, which can move the gradients at and beside In. In our tests it moved some heavy elements' by next to nothing, and Bi's in Bi₂Se₃ by over half.", "The remaining notes are on the crystal's structure and ground state.", "In our tests on compounds of Rh, Ir, Pd, Pt or Au with oxygen or a halogen, the gap in r²SCAN+rVV10 was typically 30 to 50% narrower than HSE06's, which may itself be too wide."], "caution": "Some of these results are doubtful; see the notes after them.", "structure": {"cell": {"a": 6.558, "b": 11.318, "c": 6.486, "beta": 108.98}, "sites": [["In", "2a", 0, 0, 0], ["Rh", "2a", 0, 0.6665, 0], ["Br", "4c", 0.2261, 0.8217, 0.241], ["Br", "4c", 0.2328, 0.665, 0.7642], ["Br", "4c", 0.2329, 0.513, 0.2388]], "relaxed_in": "r²SCAN+rVV10", "starting_structure": "a calculated one from the Open Quantum Materials Database"}, "values": {"sites": {"In": {"Vzz_1e21_V_per_m2": 2.46, "asymmetry": 0.26, "isotope": "115In", "quadrupole_coupling_size_MHz": 46.0, "highest_NQR_line_MHz": 7.62}, "Rh": {"Vzz_1e21_V_per_m2": 0.81, "asymmetry": 0.89}, "Br1": {"Vzz_1e21_V_per_m2": -36.6, "asymmetry": 0.67, "Vzz_axis": "at 89° to its shortest bond (to Rh)", "isotope": "79Br", "quadrupole_coupling_size_MHz": 273, "highest_NQR_line_MHz": 147}, "Br2": {"Vzz_1e21_V_per_m2": -37.3, "asymmetry": 0.68, "Vzz_axis": "at 90° to its shortest bond (to Rh)", "isotope": "79Br", "quadrupole_coupling_size_MHz": 279, "highest_NQR_line_MHz": 149}, "Br3": {"Vzz_1e21_V_per_m2": -36.6, "asymmetry": 0.71, "Vzz_axis": "at 90° to its shortest bond (to Rh)", "isotope": "79Br", "quadrupole_coupling_size_MHz": 273, "highest_NQR_line_MHz": 148}}}, "ground_state": {"method": "r²SCAN+rVV10", "program": "dft", "energy_above_hull_meV_per_atom": 0, "magnetic_order": "none"}, "notes_on_the_results": {"notes": ["By Löwdin's projections, Br1's p orbital along the axis of Vzz holds 1.96 electrons, and the two across it 1.65 each on average; Br2's p orbital along the axis of Vzz holds 1.96 electrons, and the two across it 1.64 each on average; Br3's p orbital along the axis of Vzz holds 1.96 electrons, and the two across it 1.65 each on average. These counts move charge from anions to cations, so they compare only between sites with like neighbours, and to about 0.03 electron. In our tests such counts followed large changes of a gradient, but not always those of about 10%.", "Where the asymmetry is near 1, Vzz's sign and axis say little."]}, "run_times": {"this_property": ["r²SCAN+rVV10 single point with electric field gradients (8 atoms, 192 k-points): 39 s on 4 vCPUs (Intel Xeon).", "r²SCAN+rVV10 single point (8 atoms, 192 k-points): 21 s on 4 vCPUs (AMD EPYC).", "Together these used 4.0 vCPU-minutes."]}}